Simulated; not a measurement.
{"series": "Ions by the loss of OH from ZrCp(OH)ₙ, in the gas", "what_changes": "the number of OH ligands, n", "about": "These values are gathered from the members' own records, and the series may have further members that aren't given here. A pair of members is compared in the methods that have both. The methods disagree on it if two put it in opposite orders, each by more than any stated margin, and it's otherwise too close to tell if one is within that margin. Signs are counted likewise. A percentage is null where the mean size is within the margin. Agreement between methods doesn't show that they're right.", "quantities": [{"quantity": "the threshold at 0 K of dissociative attachment, with the electron on what is lost, in eV", "methods_and_checks": ["A threshold is the least energy that an electron has to bring for the parts at rest, with no barrier or resonance calculated, and a negative one means that the step gives out energy. Single points in PySCF, in a triple-zeta basis with diffuse functions (quadruple zeta for CCSD(T)), on ωB97X-D3(BJ) structures, with a shared spin–orbit shift and, unless the value is vertical, zero-point energy. A member may never have been made. Each ion has the lowest form that any start reached. Other isomers weren't searched for, and may lie lower. Thresholds of attachment aren't checked against measurements."], "members": [{"member": "e⁻ + ZrCp(OH) → ZrCp + OH⁻", "note": "The doublet of ZrCp lies too close to its quartet to be sure of its spin.", "ωB97M-V": 3.97, "PBE0-D3(BJ)": 3.87, "r²SCAN-D4": 3.9, "B2GP-PLYP-D3(BJ)": 4.08, "CCSD(T)": 4.02}, {"member": "e⁻ + ZrCp(OH)2 → ZrCp(OH) + OH⁻", "ωB97M-V": 3.8, "PBE0-D3(BJ)": 3.7, "r²SCAN-D4": 3.71, "B2GP-PLYP-D3(BJ)": 3.74, "CCSD(T)": 3.73}, {"member": "e⁻ + ZrCp(OH)3 → ZrCp(OH)2 + OH⁻", "ωB97M-V": 3.33, "PBE0-D3(BJ)": 3.31, "r²SCAN-D4": 3.33, "B2GP-PLYP-D3(BJ)": 3.32}], "agreement": {"margin": 0.05, "all methods": {"on_each_member's_sign": {"agree": 3, "disagree": 0}, "on_each_pair's_order": {"agree": 3, "disagree": 0}}, "PBE0-D3(BJ) against ωB97M-V": {"on_each_member's_sign": {"agree": 3, "disagree": 0}, "on_each_pair's_order": {"agree": 3, "disagree": 0}, "mean_difference": -0.0733, "mean_absolute_difference_as_percent_of_the_mean_size": 2.0, "mean_absolute_difference_in_changes_between_members_as_percent_of_their_mean_size": 12.5}, "r²SCAN-D4 against ωB97M-V": {"on_each_member's_sign": {"agree": 3, "disagree": 0}, "on_each_pair's_order": {"agree": 3, "disagree": 0}, "mean_difference": -0.0533, "mean_absolute_difference_as_percent_of_the_mean_size": 1.4, "mean_absolute_difference_in_changes_between_members_as_percent_of_their_mean_size": 14.1}, "B2GP-PLYP-D3(BJ) against ωB97M-V": {"on_each_member's_sign": {"agree": 3, "disagree": 0}, "on_each_pair's_order": {"agree": 3, "disagree": 0}, "mean_difference": 0.0133, "mean_absolute_difference_as_percent_of_the_mean_size": 1.6, "mean_absolute_difference_in_changes_between_members_as_percent_of_their_mean_size": 26.6}, "CCSD(T) against ωB97M-V": {"on_each_member's_sign": {"agree": 2, "disagree": 0}, "on_each_pair's_order": {"agree": 1, "disagree": 0}, "mean_difference": -0.01, "mean_absolute_difference_as_percent_of_the_mean_size": 1.5, "mean_absolute_difference_in_changes_between_members_as_percent_of_their_mean_size": 70.6}}}, {"quantity": "the threshold at 0 K of dissociative ionisation, in eV", "methods_and_checks": ["A threshold is the least energy that an electron has to bring for the parts at rest, with no barrier or resonance calculated, and a negative one means that the step gives out energy. Single points in PySCF, in a triple-zeta basis with diffuse functions (quadruple zeta for CCSD(T)), on ωB97X-D3(BJ) structures, with a shared spin–orbit shift and, unless the value is vertical, zero-point energy. A member may never have been made. Each ion has the lowest form that any start reached. Other isomers weren't searched for, and may lie lower. The check that follows covers only the members that are marked as within it. On 16 measured thresholds of dissociative ionisation (of halomethanes, three hydrides and three carbonyls), ωB97M-V is off by a mean of 0.25 eV (2.1%), which passes the limit of 3% that was set beforehand, as do its trends."], "members": [{"member": "e⁻ + ZrCp(OH) → ZrCp⁺ + OH + 2 e⁻", "ωB97M-V": 11.02, "PBE0-D3(BJ)": 10.92, "r²SCAN-D4": 11.01, "B2GP-PLYP-D3(BJ)": 11.15, "CCSD(T)": 11.24}, {"member": "e⁻ + ZrCp(OH)2 → ZrCp(OH)⁺ + OH + 2 e⁻", "ωB97M-V": 11.15, "PBE0-D3(BJ)": 11.06, "r²SCAN-D4": 11.23, "B2GP-PLYP-D3(BJ)": 11.26, "CCSD(T)": 11.37}, {"member": "e⁻ + ZrCp(OH)3 → ZrCp(OH)2⁺ + OH + 2 e⁻", "ωB97M-V": 10.95, "PBE0-D3(BJ)": 10.81, "r²SCAN-D4": 10.93, "B2GP-PLYP-D3(BJ)": 10.97}], "agreement": {"margin": 0.05, "all methods": {"on_each_member's_sign": {"agree": 3, "disagree": 0}, "on_each_pair's_order": {"agree": 3, "disagree": 0}}, "PBE0-D3(BJ) against ωB97M-V": {"on_each_member's_sign": {"agree": 3, "disagree": 0}, "on_each_pair's_order": {"agree": 3, "disagree": 0}, "mean_difference": -0.11, "mean_absolute_difference_as_percent_of_the_mean_size": 1.0, "mean_absolute_difference_in_changes_between_members_as_percent_of_their_mean_size": 25.0}, "r²SCAN-D4 against ωB97M-V": {"on_each_member's_sign": {"agree": 3, "disagree": 0}, "on_each_pair's_order": {"agree": 3, "disagree": 0}, "mean_difference": 0.0167, "mean_absolute_difference_as_percent_of_the_mean_size": 0.3, "mean_absolute_difference_in_changes_between_members_as_percent_of_their_mean_size": 50.0}, "B2GP-PLYP-D3(BJ) against ωB97M-V": {"on_each_member's_sign": {"agree": 3, "disagree": 0}, "on_each_pair's_order": {"agree": 3, "disagree": 0}, "mean_difference": 0.0867, "mean_absolute_difference_as_percent_of_the_mean_size": 0.8, "mean_absolute_difference_in_changes_between_members_as_percent_of_their_mean_size": 55.0}, "CCSD(T) against ωB97M-V": {"on_each_member's_sign": {"agree": 2, "disagree": 0}, "on_each_pair's_order": {"agree": 1, "disagree": 0}, "mean_difference": 0.22, "mean_absolute_difference_as_percent_of_the_mean_size": 2.0, "mean_absolute_difference_in_changes_between_members_as_percent_of_their_mean_size": 0.0}}}, {"quantity": "the threshold at 0 K of dissociative attachment, with the electron on what remains, in eV", "methods_and_checks": ["A threshold is the least energy that an electron has to bring for the parts at rest, with no barrier or resonance calculated, and a negative one means that the step gives out energy. Single points in PySCF, in a triple-zeta basis with diffuse functions (quadruple zeta for CCSD(T)), on ωB97X-D3(BJ) structures, with a shared spin–orbit shift and, unless the value is vertical, zero-point energy. A member may never have been made. Each ion has the lowest form that any start reached. Other isomers weren't searched for, and may lie lower. Thresholds of attachment aren't checked against measurements."], "members": [{"member": "e⁻ + ZrCp(OH) → ZrCp⁻ + OH", "note": "In ωB97M-V, ZrCp⁻ is a mixture of spins (⟨S²⟩ is 2.20, against 2.00 for a pure triplet), and no energy is corrected for that.", "ωB97M-V": 5.03, "PBE0-D3(BJ)": 4.83, "r²SCAN-D4": 4.87, "B2GP-PLYP-D3(BJ)": 5.15, "CCSD(T)": 4.92}, {"member": "e⁻ + ZrCp(OH)2 → ZrCp(OH)⁻ + OH", "note": "The methods disagree on the spin of ZrCp(OH)⁻: the doublet is lower in ωB97M-V, by up to 0.18 eV. The relaxed ZrCp(OH)⁻ is taken as the quartet in every method.", "ωB97M-V": 5.31, "PBE0-D3(BJ)": 4.92, "r²SCAN-D4": 4.92, "B2GP-PLYP-D3(BJ)": 5.28, "CCSD(T)": 5.21}], "agreement": {"margin": 0.05, "all methods": {"on_each_member's_sign": {"agree": 2, "disagree": 0}, "on_each_pair's_order": {"agree": 0, "disagree": 0, "too_close_to_tell": 1}}, "PBE0-D3(BJ) against ωB97M-V": {"on_each_member's_sign": {"agree": 2, "disagree": 0}, "on_each_pair's_order": {"agree": 1, "disagree": 0}, "mean_difference": -0.295, "mean_absolute_difference_as_percent_of_the_mean_size": 5.7, "mean_absolute_difference_in_changes_between_members_as_percent_of_their_mean_size": 67.9}, "r²SCAN-D4 against ωB97M-V": {"on_each_member's_sign": {"agree": 2, "disagree": 0}, "on_each_pair's_order": {"agree": 0, "disagree": 0, "too_close_to_tell": 1}, "mean_difference": -0.275, "mean_absolute_difference_as_percent_of_the_mean_size": 5.3, "mean_absolute_difference_in_changes_between_members_as_percent_of_their_mean_size": 82.1}, "B2GP-PLYP-D3(BJ) against ωB97M-V": {"on_each_member's_sign": {"agree": 2, "disagree": 0}, "on_each_pair's_order": {"agree": 1, "disagree": 0}, "mean_difference": 0.045, "mean_absolute_difference_as_percent_of_the_mean_size": 1.5, "mean_absolute_difference_in_changes_between_members_as_percent_of_their_mean_size": 53.6}, "CCSD(T) against ωB97M-V": {"on_each_member's_sign": {"agree": 2, "disagree": 0}, "on_each_pair's_order": {"agree": 1, "disagree": 0}, "mean_difference": -0.105, "mean_absolute_difference_as_percent_of_the_mean_size": 2.0, "mean_absolute_difference_in_changes_between_members_as_percent_of_their_mean_size": 3.6}}}]}